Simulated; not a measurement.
{"formula": "RuP4", "space_group": "P-1", "property": "an insulator's gap by self-consistent GW, the same whatever the starting functional", "method": {"name": "QSGW, starting from the crystal as relaxed in r²SCAN", "program": "VASP 6.6.1; our DFT code", "as_run": ["QSGW, by VASP on top of our DFT code's G₀W₀, on the structure that r²SCAN relaxed in our DFT code, without spin–orbit coupling or phonons. Starting from HSE06, the levels and orbitals are iterated in both G and the screening."], "by_quantity": ["band gap, least direct gap: QSGW"], "in_general": "Quasiparticle self-consistent GW iterates the levels and orbitals until they reproduce themselves, so it doesn't depend on the starting functional. Its screening lacks the attraction between electrons and holes and is too weak, so its gaps were 0.55 eV wider than measured ones on average over 154 crystals (Großmann and colleagues, 2025). Spin–orbit coupling and phonons, which both narrow gaps, are left out. Our DFT code calculates the first step and VASP the further cycles. Our own scripts extrapolate the first step in plane waves and k-points, add the cycles' change, corrected for their coarse mesh, and interpolate onto denser bands."}, "notes": ["QSGW, by VASP on top of our DFT code's G₀W₀, on the structure that r²SCAN relaxed in our DFT code, without spin–orbit coupling or phonons. Starting from HSE06, the levels and orbitals are iterated in both G and the screening."], "values": {"band_gap_by_QSGW_in_eV": 1.79, "least_direct_gap_by_QSGW_in_eV": 2.01}, "structure": {"cell": {"a": 4.732, "b": 7.17, "c": 7.548, "alpha": 111.1, "beta": 90.37, "gamma": 100.52}, "sites": [["Ru", "1a", 0, 0, 0], ["Ru", "2i", 0.0587, 0.6265, 0.3291], ["P", "2i", 0.1787, 0.1616, 0.7849], ["P", "2i", 0.2059, 0.7042, 0.8759], ["P", "2i", 0.273, 0.4272, 0.4508], ["P", "2i", 0.3409, 0.914, 0.5625], ["P", "2i", 0.3912, 0.1691, 0.2316], ["P", "2i", 0.4016, 0.6317, 0.0993]], "relaxed_in": "r²SCAN", "starting_structure": "a measured one from the Crystallography Open Database"}, "notes_on_the_results": {"notes": ["Band gap by QSGW: 1.79 eV, indirect, from a point near k = (−0.23, 0.37, 0.23) to a point near k = (−0.18, 0.06, 0.36). At their nearest, the two edges' k-points lie 0.28 Å⁻¹ apart. The least direct gap is 2.01 eV, at a point near k = (−0.21, 0.31, 0.21). Here k is in the reciprocal axes of the conventional cell.", "Between the two edge states HSE06 gives a gap of 1.92 eV, one step of GW from it gives 1.85 and QSGW gives 1.79."], "on_the_method": {"caveats": ["The numerical error is about ±0.23 eV, its largest part from the wide broadening with which the cycles were run."], "uncertainty_of_the_calculation": {"band gap": "0.23 eV"}}}, "run_times": {"this_calculation": ["Our DFT code, G₀W₀@HSE06 quasiparticle energies with their ground state (15 atoms, 12 k-points, 586 bands, 100 eV screening cutoff): 54 s on 4 vCPUs (AMD EPYC).", "Our DFT code, G₀W₀@HSE06 quasiparticle energies with their ground state (15 atoms, 32 k-points, 586 bands, 100 eV screening cutoff): 48 s on 16 vCPUs (AMD EPYC).", "Our DFT code, G₀W₀@r²SCAN quasiparticle energies with their ground state, 3 runs (15 atoms, 2 k-points): from 11 s (586 bands, 100 eV screening cutoff) to 24 s (1,181 bands, 165 eV screening cutoff) on 4 vCPUs (AMD EPYC), summing to 52 s.", "Our DFT code, G₀W₀@r²SCAN quasiparticle energies with their ground state (15 atoms, 2 k-points, 2,283 bands, 260 eV screening cutoff): 21 s on 16 vCPUs (AMD EPYC).", "Our DFT code, r²SCAN single point with band energies, 2 runs (15 atoms, 45 k-points): 7 s (bands at 16 k-points) and 7 s (bands at 2 k-points) on 4 vCPUs (AMD EPYC)."]}}